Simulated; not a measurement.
{"step": "AlCl3I* → AlCl2I* + Cl*", "face": "γ-TiAl(110)", "about": "Part of a network of reactions for the thermal atomic layer deposition of TiAl on itself. The slab was cut from the crystal at rev-vdW-DF2's lattice (a = 2.808, c = 4.064 Å), and is 8.4 Å thick, with its lowest 57% of atoms held and Al outermost. Its indices are those of the usual four-atom cell, whose a is √2 times that one. In rev-vdW-DF2 it had the lowest surface energy, by only 1 to 3%, of 8 endings of 5 low-index faces that aren't polar, each in its smallest cell, at chemical potentials midway between those of the film's equilibria with its two neighbouring solids. In rev-vdW-DF2's tests of this slab with Cl, CO and an adatom, a finer k-mesh than the energies' moved an energy of adsorption by up to 0.02 eV (1.3%), a wider cell (where the site was the same) by 0.02 eV (1.4%), and more held layers by 0.09 eV (6.0%), where the percentages are of those energies' mean size. The film is taken to be this form of the crystal, though it may grow in another, or be amorphous. The clean slab has no moment in rev-vdW-DF2, but r²SCAN+rVV10 has a magnetic state that is 5 meV an atom lower, which isn't used.", "method": "Plane-wave PAW DFT in our DFT code. rev-vdW-DF2 made the structures and vibrations, from starts that learned potentials proposed, and r²SCAN+rVV10, optB88-vdW and RPBE are single points on those structures. optB88-vdW is close kin to rev-vdW-DF2, so their agreement shows little, and RPBE has no dispersion, so it binds large fragments too weakly. A star marks what is adsorbed. Each fragment is alone in its cell on a clean face, where a film that grows is crowded and rough. Energies are electronic, with no zero-point energy unless they say so. The slab is Al48Ti36, with its lowest 48 atoms held, in a cell of 1.37 nm² by 27.5 Å, with a dipole correction. Its k-mesh is 2×2 shifted for structures and 3×3 for energies, which are extrapolated from a Gaussian smearing of 0.2 eV. Each energy had a search for lower electronic states. rev-vdW-DF2's also tested for a magnet, and the other methods have spin only where it found one. Wavenumbers are with the slab held still, so by the reduced mass the stretch of a bond to one of its atoms is too low, by up to about half where that atom is much the lighter. Reactants and products are each at their lowest found, and apart, from runs that aren't among those timed here. Atoms count as bonded within 1.22 times the sum of their covalent radii plus 0.1 Å, and hollows of different stacking aren't told apart.", "search": "The learned potential PET-MAD began 18 scans and 40 guesses with the bonds half made, and refined the lowest, which it also tried at 24 other places. Another learned potential climbed from 32 copies of the lowest tops. DFT tried 2 of the lowest paths, and a lower one may exist. Moves between sites and conformers are taken to be faster than the step. One calculator jumped between all these structures, which is the likely cause of any warning on its trajectory's energy.", "known_errors": ["Against 15 barriers of small molecules on Ru, Rh, Ir and NiAl, derived from measurements (three are those of functionals that match molecular beams, one of them RPBE), the mean absolute error was 0.41 eV (46% of the mean size) in rev-vdW-DF2, 0.50 (55%) in r²SCAN+rVV10, 0.35 (39%) in optB88-vdW and 0.16 (18%) in RPBE. On average rev-vdW-DF2 put the 7 from the gas 0.56 eV (77%) too low, the 5 splittings on the surface 0.29 eV (31%) too low and the 3 recombinations 0.28 eV (22%) too high. In rev-vdW-DF2, 29 differences between them of over 0.2 eV (0.87 on average) were 58% off, and 86% had the right sign. So rev-vdW-DF2 missed our pass mark (0.2 eV and 25%, with differences under 50% off and 85% right in sign). RPBE met it. Trends between faces are barely tested. No measured case had a halogen, a precursor or a large ligand, or was on Mo or a silicide.", "In all 26 whole reactions that were checked against tabulated enthalpies (of metal halides, carbonyls and RuO₄), all four methods put the way from the gaseous precursor to the film too far uphill, by a mean 1.6 to 1.9 eV a molecule (47% to 57% of the mean size). Their spread doesn't show this error, and how it's shared among the steps is unknown.", "A random 162 steps were searched again on PET-MAD alone, about three times as hard and from another seed. In rev-vdW-DF2 its top was over 0.1 eV lower (about 14% of a typical barrier) in 24, and that much higher in 11. Only 10 of the lower ones were converged saddles that lead to the products, and those were at most 0.5 eV lower.", "As a test of the program alone, VASP made r²SCAN+rVV10 single points on the same structures for 1099 steps of smaller fragments without spin. Its barriers differed from our DFT code's by a mean 0.004 eV (0.6% of their mean size), and by at most 0.03."], "outcome": "On the lowest proposed path DFT couldn't converge this step's saddle, so the barrier is only an estimate, which may be too high or too low. The top is no stationary point: DFT relaxed it with its reacting coordinates held where PET-MAD's path was highest, and with springs on any other bond within the adsorbate that was about to part. Its distances from the slab were held too, as a first relaxation slid away from that point or was otherwise unsound. ", "reaction_energy_eV": {"rev-vdW-DF2": -0.52, "r²SCAN+rVV10": -0.54, "optB88-vdW": -0.39, "RPBE": -0.33, "range": "0.21 eV, 47% of their mean size (0.15 eV without RPBE)", "signs": "agree"}, "in_rev-vdW-DF2": {"apart": {"AlCl3I*": "Cl to 1 Al (×2); I to 1 Al", "AlCl2I*": "Al to 4 Al and 1 Ti; Cl to 1 Al (×2); I to 1 Al", "Cl*": "Cl to 2 Al"}, "at_the_top": {"bonds_to_the_slab_Å": {"Cl3–Al(s)": [2.36], "Cl4–Al(s)": [2.36], "I5–Al(s)": [2.88]}, "own_bonds_Å": {"Al1–Cl2": 2.14, "Al1–Cl3": 2.36, "Al1–Cl4": 2.31, "Al1–I5": 2.65}, "bader_charge_e": -1.17, "bader_charges_e": {"Al1": 2.09, "Cl2": -0.78, "Cl3": -0.88, "Cl4": -0.89, "I5": -0.7}, "work_function_eV": {"clean": 4.29, "with_it": 5.03}, "largest_move_of_a_slab_atom_Å": 0.13, "wavenumbers_cm-1": "79i 24 30 39 51 81 105 111 120 192 222 230 232 342 468", "structure_Å": "Al1 0.00 0.00 2.65; Cl2 0.75 -0.86 4.46; Cl3 -1.55 -1.75 2.38; Cl4 1.74 1.50 2.46; I5 -1.89 1.82 2.96; Al(s) -2.07 -1.42 0.09; Al(s) 1.97 1.39 0.12; Al(s) -2.04 1.42 0.11"}}, "run_times": ["a search for a fragment's poses with the learned potential PET-MAD (89 atoms): 672 s on 16 vCPUs (Intel Xeon).", "a search for a step's saddles with the learned potential PET-MAD (89 atoms): 1,404 s on 16 vCPUs (Intel Xeon).", "rev-vdW-DF2 search for a saddle and its ends in our DFT code, with the learned potential PET-MAD choosing the steps, 3 runs (89 atoms): 515 to 4,595 s each on 16 vCPUs (AMD EPYC, Intel Xeon).", "rev-vdW-DF2 relaxation of a slab in our DFT code (84 atoms): 24 s on 16 vCPUs (AMD EPYC).", "rev-vdW-DF2 single point on a slab in our DFT code, with a search for lower electronic states, 3 runs (84 to 89 atoms): 22 to 1,270 s each on 16 vCPUs (AMD EPYC, Intel Xeon).", "r²SCAN+rVV10 single point on a slab in our DFT code, with a search for lower electronic states, 2 runs (84 to 89 atoms): 122 to 151 s each on 16 vCPUs (AMD EPYC).", "optB88-vdW single point on a slab in our DFT code, with a search for lower electronic states, 2 runs (84 to 89 atoms): 37 to 75 s each on 16 vCPUs (AMD EPYC, Intel Xeon).", "RPBE single point on a slab in our DFT code, with a search for lower electronic states, 2 runs (84 to 89 atoms): 27 to 75 s each on 16 vCPUs (AMD EPYC, Intel Xeon).", "searches for saddles and their ends with a learned potential, and not DFT (89 atoms): 27 s on one shared H100.", "rev-vdW-DF2 relaxation of a held top in our DFT code, with the learned potential PET-MAD choosing the steps (89 atoms): 46 s on 16 vCPUs (AMD EPYC).", "rev-vdW-DF2 force constants of an adsorbate by finite differences in our DFT code (89 atoms): 1,494 s on 16 vCPUs (Intel Xeon)."]}